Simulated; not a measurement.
{"formula": "K3PbCd2F9", "space_group": "P-3m1", "property": "refractive index and optical absorption", "method": {"name": "r²SCAN by independent particles, moved to HSE06's gap, without excitons, local fields, phonons or spin–orbit coupling", "program": "dft", "known_error": "In our tests on 54 crystals with direct gaps over 1.2 eV, it missed the refractive index measured below the gap by 3% on average, while Abbe numbers were about a quarter too high, and absorption near the edge was often only half the measured."}, "notes": ["The onsets rest on HSE06's gap, which is too narrow in such halides, and leave out excitons, which lower a real edge and so take back part of that error. In our tests on five, that gap lay from 1.5 eV under the measured edge of absorption to 0.3 above it.", "In our tests on five halides of Tl or Pb, HSE06's gap with the coupling was 0.4 to 1.0 eV narrower than the measured one.", "The remaining notes are on the crystal's structure and ground state.", "Without spin–orbit coupling, the gap in r²SCAN of a halide of Tl or Pb is typically about 10% too narrow.", "With spin–orbit coupling a gap in r²SCAN is usually too narrow, so it needn't be nearer the real one than the gap without."], "caution": "Some of these results are doubtful; see the notes after them.", "structure": {"cell": {"a": 6.235, "c": 8.236}, "sites": [["K", "1a", 0, 0, 0], ["K", "2d", "1/3", "2/3", 0.2591], ["Pb", "1b", 0, 0, 0.5], ["Cd", "2d", "1/3", "2/3", 0.8384], ["F", "3e", 0.5, 0, 0], ["F", "6i", 0.1624, 0.8376, 0.6987]], "relaxed_in": "r²SCAN", "starting_structure": "a calculated one from the Alexandria database"}, "values": {"refractive_index_at_long_wavelengths": 1.53, "electronic_permittivity": 2.33, "refractive_index_at_589_nm": 1.55, "refractive_index_at_589_nm_by_polarisation": {"across c": 1.54, "along c": 1.56}, "birefringence_at_long_wavelengths": 0.016, "birefringence_at_589_nm": 0.015, "abbe_number": 38, "onset_of_direct_absorption_at_1_per_μm_eV": 5.36, "onset_above_band_gap_eV": 0.66, "onset_of_direct_absorption_at_10_per_μm_eV": 5.37, "direct_absorption_at_589_nm_per_μm": 0, "efficiency_of_an_ideal_solar_cell_0.5_μm_thick_by_direct_absorption_percent": 0.0}, "ground_state": {"method": "r²SCAN", "program": "dft", "energy_above_hull_meV_per_atom": 53, "magnetic_order": "none"}, "notes_on_the_results": {"notes": ["Every transition is moved up by 0.87 eV, which makes the least direct gap 5.36 eV, as in HSE06. The band gap in HSE06 is 4.69 eV, and without phonons nothing is absorbed between the two.", "The transition across r²SCAN's least direct gap, at M, is allowed: its Kane energy 2|p|²/m is 1.93 eV, as a mean over polarisations (2.9 across c and 0.05 along c).", "The polarisations' onsets lie close together: their spread, from where one reaches 1 per μm to where all do, is 0.04 eV.", "Up to 12 eV, the mean ε₂, smoothed by 0.1 eV, has peaks of 2.4 at 5.5 eV, 0.80 at 6.7 eV, 2.2 at 7.8 eV and 1.6 at 8.4 eV.", "Spin–orbit coupling, which is left out, narrows the least direct gap by 0.21 eV, and may move the onsets by as much."]}, "run_times": {"this_property": ["HSE06 single point with band energies (15 atoms, 18 k-points, bands at 3 k-points): 16 s on 16 vCPUs (AMD EPYC).", "r²SCAN single point with independent-particle optics (15 atoms, 72 k-points, 127 bands, k·p interpolation between the k-points): 31 s on 4 vCPUs (Intel Xeon).", "r²SCAN single point with independent-particle optics (15 atoms, 72 k-points, 1 k-point for the optics, 30 empty bands): 11 s on 4 vCPUs (Intel Xeon).", "Together these used 7.1 vCPU-minutes."]}}